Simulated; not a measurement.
{"formula": "Ta3V3Pt2", "space_group": "R32", "property": "plasma frequency and Fermi velocity", "method": {"name": "r²SCAN", "program": "The DFT code and BoltzTraP2 26.3.1", "known_error": "In our tests on 28 metals, its plasma frequencies missed the measured ones by 13% in the median and were mostly too high, most of all in the magnets Fe and FeSn, at 1.7 and 2.6 times the measured."}, "notes": ["BoltzTraP2 interpolated the bands from 1190 irreducible k-points. The sums over the Fermi surface are at 300 K, without spin–orbit coupling, averaged over magnetic domains. The plasma frequency is Drude's, unscreened. All electrons are taken to have one mean free path λ, which isn't calculated. Correlations that make electrons heavier are left out.", "These are the figures of the magnetic order that is given, and can change much with that order.", "The remaining notes are on the crystal's structure and ground state.", "r²SCAN can give a metal moments that are too large, or that the real one lacks, and can choose the wrong order."], "caution": "The crystal's structure or ground state is in some doubt; see the notes after the results.", "values": {"plasma_frequency_eV": 2.61, "rms_fermi_velocity_1e5_m_per_s": 2.31, "resistivity_times_mean_free_path_1e-16_ohm_m2": 18.6, "lowest_plasma_frequency_eV": 2.55, "highest_plasma_frequency_eV": 2.64, "resistivity_times_mean_free_path_along_best_axis_1e-16_ohm_m2": 18.3, "resistivity_times_mean_free_path_along_worst_axis_1e-16_ohm_m2": 19.3, "spin_polarisation_of_current_percent": -9}, "structure": {"cell": {"a": 7.043, "c": 8.716}, "sites": [["Ta", "9d", 0.2569, 0, 0], ["V", "9e", 0.7583, 0, 0.5], ["Pt", "6c", 0, 0, 0.247]], "relaxed_in": "r²SCAN", "starting_structure": "a calculated one from the Open Quantum Materials Database"}, "ground_state": {"method": "r²SCAN", "program": "dft", "energy_above_hull_meV_per_atom": 6, "magnetic_order": "ferrimagnetic"}, "notes_on_the_results": {"notes": ["The plasma frequency is 2.64 eV in the ab plane and 2.55 along c, with a root mean square of 2.61.", "The resistivity times λ is 18.3 × 10⁻¹⁶ Ω m² in the ab plane and 19.3 along c, with a harmonic mean of 18.6.", "The mean plasma frequency is 1.76 eV for the majority spin and 1.93 eV for the minority spin, which add in squares. In these sums the two spins have 0.51 and 0.25 states per eV and atom, with root-mean-square velocities of 1.91 and 2.96 × 10⁵ m/s. With one relaxation time, the current's spin polarisation is 9%, in favour of the minority spin.", "The remaining notes are on the crystal's structure and ground state.", "A non-collinear magnetic order, of which none was calculated, is likely to be lower."]}, "run_times": {"this_property": ["r²SCAN single point with band energies, 6 runs (8 atoms, 700 k-points, spin-polarised): from 38 s (bands at 468 k-points) to 57 s (bands at 320 k-points) on 16 vCPUs (AMD EPYC), summing to 4.7 min.", "BoltzTraP2, band interpolation and Boltzmann transport, 3 runs (8 atoms, 13 bands): from 6 s (171 irreducible k-points) to 13 s (1,190 irreducible k-points) on 4 vCPUs (AMD EPYC), summing to 27 s.", "Together these used 77 vCPU-minutes."]}}